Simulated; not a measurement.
{"formula": "Ba6Co6O16F", "space_group": "Cm", "property": "relaxed structure and formation energy", "method": {"name": "r²SCAN+U (U = 2.3 eV on Co)", "program": "dft", "known_error": "On oxides and halides with a U in our tests, it missed measured formation enthalpies by 0.03 eV per atom and volumes by 1% on average. Its competing phases and elements may have used any of our builds. Put on one zero, their energies agreed within 0.13 meV per atom in nine of ten, but about one magnetic run in fifty ended in another state."}, "notes": ["DFT took every step of the relaxation. No distortion of lower symmetry was looked for, except any that an order of spins or orbitals brings, so the crystal may be unstable against one.", "The hull is built from a list of measured and predicted phases of these elements, in the same method. Most of those were relaxed by a learned potential and then loosely by DFT, which in a few left the potential's cell as it was.", "The energies of the metals with a U, and of O₂, F₂ and Cl₂, each have a shift that is fitted to measured formation enthalpies.", "In our tests on fluorides of Cr and Co, the method favoured the metal's higher valence by about 0.2 eV per metal atom, which bears on the energy above the hull.", "A label such as Ba1 counts that element's sites, in the structure's order.", "The formation energy is relative to bcc Ba, Co's fitted energy, O₂'s fitted energy and F₂'s fitted energy.", "Its gap is called direct or indirect in the zone of the magnetic cell, which is twice as large as the crystal's primitive cell and folds its bands.", "In our tests on oxides, the gap in r²SCAN with a U missed measured ones by 0.5 eV on average, and was about as often too wide as too narrow.", "r²SCAN+U can choose the wrong magnetic order, or give one to a crystal that really has none.", "With a U, an order of the d orbitals can distort a crystal far more than it really does."], "caution": "Some of these results are doubtful; see the notes after them.", "structure": {"cell": {"a": 9.903, "b": 5.689, "c": 14.287, "beta": 90.98}, "sites": [["Ba", "2a", 0, 0, 0], ["Ba", "2a", 0.001, 0, 0.678], ["Ba", "2a", 0.0016, 0, 0.3742], ["Ba", "2a", 0.3205, 0, 0.1887], ["Ba", "2a", 0.6649, 0, 0.5333], ["Ba", "2a", 0.6692, 0, 0.8343], ["Co", "2a", 0.3285, 0, 0.6005], ["Co", "2a", 0.331, 0, 0.944], ["Co", "2a", 0.3338, 0, 0.4284], ["Co", "2a", 0.335, 0, 0.7714], ["Co", "2a", 0.668, 0, 0.0675], ["Co", "2a", 0.6725, 0, 0.2997], ["O", "2a", 0.1708, 0, 0.532], ["O", "2a", 0.1889, 0, 0.8544], ["O", "2a", 0.4818, 0, 0.6869], ["O", "2a", 0.4926, 0, 0.0315], ["O", "2a", 0.5044, 0, 0.3401], ["O", "2a", 0.7413, 0, 0.1823], ["O", "4b", 0.252, 0.2378, 0.013], ["O", "4b", 0.2534, 0.2347, 0.3522], ["O", "4b", 0.2621, 0.2209, 0.6889], ["O", "4b", 0.4024, 0.2194, 0.5189], ["O", "4b", 0.4075, 0.2138, 0.8581], ["F", "2a", 0.0553, 0, 0.1845]], "relaxed_in": "r²SCAN+U (U = 2.3 eV on Co)", "before_relaxation": {"source": "a calculated one from the Materials Project", "space_group": "Amm2", "cell": {"a": 14.437, "b": 5.747, "c": 10.086}, "sites": [["Ba", "2a", 0, 0, 0], ["Ba", "2b", 0.5, 0, 0.3182], ["Ba", "4c", 0.1471, 0, 0.6623], ["Ba", "4c", 0.3122, 0, 0.9993], ["Co", "4c", 0.0853, 0, 0.3265], ["Co", "4c", 0.2558, 0, 0.327], ["Co", "4c", 0.3815, 0, 0.6747], ["O", "2a", 0, 0, 0.4769], ["O", "2b", 0.5, 0, 0.7421], ["O", "4c", 0.1565, 0, 0.1706], ["O", "4c", 0.3508, 0, 0.5053], ["O", "4d", 0, 0.2257, 0.2585], ["O", "8f", 0.1686, 0.2185, 0.3991], ["O", "8f", 0.3341, 0.2366, 0.2494], ["F", "2b", 0.5, 0, 0.0527]]}}, "values": {"formation_energy_eV_per_atom": -2.071, "energy_above_hull_meV_per_atom": 13, "band_gap_eV": 0.88, "gap_is_direct": false, "least_direct_gap_eV": 0.9, "density_g_per_cm3": 5.99, "volume_Å3_per_atom": 13.88, "magnetic_order": "antiferromagnetic", "kind_of_order_is_decided_in_this_method": false, "net_moment_μB_per_formula_unit": 0.0, "dimensions_of_bonding": 3, "is_polar": true, "nearest_neighbours_Å": {"Co–O": 1.77, "Ba–F": 2.63, "Ba–O": 2.7}, "neighbours": {"Ba1 and Ba3": "1 F at 2.68 to 2.77 Å and 9 O at 2.75 to 2.90 Å [more O from 3.68 Å]", "Ba2 and Ba5": "12 O at 2.70 to 3.20 Å [BaO₁₂ anticuboctahedron]", "Ba4": "1 F at 2.63 Å and 8 O at 2.78 to 2.95 Å", "Ba6": "12 O at 2.78 to 3.34 Å and 4 Co (1 at 3.33 and 3 at 3.41 Å) [BaO₁₂ anticuboctahedron]", "Co1, Co2 and Co4": "6 O at 1.83 to 2.01 Å [CoO₆ octahedron, angles 80 to 98°]", "Co3": "6 O at 1.89 to 2.21 Å [CoO₆ octahedron, uneven bonds, angles 79 to 97°]", "Co5 and Co6": "4 O at 1.77 to 1.88 Å [CoO₄ tetrahedron, angles 102 to 132°]", "O1": "2 Co at 1.83 and 2.21 Å (74° apart) and 4 Ba (1 at 2.70, 1 at 2.79 and 2 at 2.85 Å)", "O2, O3, O9, O10 and O11": "2 Co at 1.86 to 1.94 Å (79 to 82° apart) and 4 Ba at 2.75 to 3.20 Å", "O4": "2 Co at 1.80 and 2.01 Å (158° apart) and 4 Ba (1 at 2.84, 2 at 2.88 and 1 at 3.34 Å)", "O5": "2 Co at 1.77 and 2.13 Å (163° apart) and 4 Ba (1 at 2.80, 2 at 2.89 and 1 at 3.16 Å)", "O6": "2 Co at 1.78 and 1.82 Å (134° apart) and 2 Ba at 2.95 Å", "O7 and O8": "2 Co at 1.85 to 1.89 Å (168 to 172° apart) and 4 Ba at 2.78 to 3.13 Å", "F": "3 Ba (1 at 2.63, 1 at 2.68 and 1 at 2.77 Å)"}, "shortest_distances_of_other_pairs_Å": {"Co–Co": 2.44, "Ba–Ba": 3.89}, "lowest_mixture_of_other_formulas": [{"formula": "Ba8Co7O21", "space_group": "Cc", "share_of_atoms": 0.842, "formation_energy_eV_per_atom": -2.042, "structure_is_from": "the Materials Project"}, {"formula": "Co3O4", "space_group": "Fd-3m", "share_of_atoms": 0.095, "formation_energy_eV_per_atom": -1.309, "structure_is_from": "the Materials Project"}, {"formula": "BaF2", "space_group": "Fm-3m", "share_of_atoms": 0.052, "formation_energy_eV_per_atom": -4.197, "structure_is_from": "the Materials Project"}, {"formula": "Ba2Co2O5", "space_group": "P2_1", "share_of_atoms": 0.011, "formation_energy_eV_per_atom": -2.057, "structure_is_from": "our own calculations"}], "energy_above_that_mixture_meV_per_atom": 13, "lower_form_from_a_second_start": {"space_group": "Cm", "cell": {"a": 9.835, "b": 5.679, "c": 14.286, "beta": 90.14}, "sites": [["Ba", "2a", 0, 0, 0], ["Ba", "2a", 0.0086, 0, 0.6801], ["Ba", "2a", 0.0008, 0, 0.3762], ["Ba", "2a", 0.3169, 0, 0.189], ["Ba", "2a", 0.6721, 0, 0.5393], ["Ba", "2a", 0.6709, 0, 0.8348], ["Co", "2a", 0.3407, 0, 0.6027], ["Co", "2a", 0.3309, 0, 0.9461], ["Co", "2a", 0.3333, 0, 0.4308], ["Co", "2a", 0.3385, 0, 0.7733], ["Co", "2a", 0.6657, 0, 0.07], ["Co", "2a", 0.6665, 0, 0.3064], ["O", "2a", 0.1899, 0, 0.5195], ["O", "2a", 0.1887, 0, 0.8571], ["O", "2a", 0.4907, 0, 0.6892], ["O", "2a", 0.4918, 0, 0.0325], ["O", "2a", 0.4924, 0, 0.3431], ["O", "2a", 0.7295, 0, 0.1876], ["O", "4b", 0.252, 0.2372, 0.0177], ["O", "4b", 0.2517, 0.2361, 0.3573], ["O", "4b", 0.2687, 0.2214, 0.6912], ["O", "4b", 0.4113, 0.2169, 0.5142], ["O", "4b", 0.4089, 0.2141, 0.8607], ["F", "2a", 0.0509, 0, 0.1863]]}}, "notes_on_the_results": {"notes": ["A second start reached a lower form with another magnetic state, so the kind of order isn't decided.", "The crystal's relaxation began in space group Amm2 with 29 atoms in the primitive cell, and didn't keep that symmetry.", "Through its 8 to 12 O and 0 to 1 F, each Ba shares faces with 2 to 8 Ba and 2 to 7 Co, edges with 0 to 4 Ba and 0 to 4 Co, and corners with 6 to 9 Ba and 2 to 6 Co. Through their 6 O, Co1 and Co4 each share faces with 6 Ba and 2 Co, and corners with 6 Ba. Through their 6 O, Co2 and Co3 each share faces with 7 Ba and 1 Co, and corners with 3 Ba and 3 Co (Co–O–Co 158 to 172°). Through their 4 O, Co5 and Co6 each share a face with 1 Ba, edges with 5 Ba, and corners with 1 Ba and 4 Co (Co–O–Co 134 to 172°).", "Started from a learned potential's guess instead, DFT relaxes the crystal into another form, with space group Cm and 13.76 Å³ per atom, which is 7 meV per atom lower, and which the energy above the hull doesn't count. That form is ferrimagnetic, with moments of up to 2.69 μB within atomic spheres.", "Neighbours in that form: Ba1 and Ba3 have 1 F at 2.71 to 2.76 Å and 9 O at 2.69 to 2.88 Å. Ba2 has 12 O at 2.85 to 3.20 Å [BaO₁₂ anticuboctahedron]. Ba4 has 1 F at 2.62 Å and 8 O at 2.79 to 2.97 Å. Ba5 and Ba6 have 12 O at 2.73 to 3.33 Å [BaO₁₂ anticuboctahedron]. Co1, Co2 and Co3 have 6 O at 1.86 to 2.01 Å [CoO₆ octahedron, angles 80 to 99°]. Co4 has 6 O at 1.85 to 1.92 Å [CoO₆ octahedron, angles 81 to 97°]. Co5 and Co6 have 4 O at 1.79 to 1.87 Å [CoO₄ tetrahedron, angles 102 to 128°]. O1, O2, O3, O9 and O10 have 2 Co at 1.85 to 1.92 Å (79 to 81° apart) and 4 Ba at 2.69 to 3.08 Å. O4 and O5 have 2 Co at 1.79 to 2.01 Å (158 to 159° apart) and 4 Ba (3 at 2.79 to 2.88 and 1 at 3.31 to 3.33 Å). O6 has 2 Co at 1.79 and 1.81 Å (139° apart) and 2 Ba at 2.97 Å. O7 and O8 have 2 Co at 1.86 to 1.88 Å (169 to 170° apart) and 4 Ba at 2.82 to 3.11 Å. O11 has 2 Co at 1.87 and 1.89 Å (82° apart) and 4 Ba (1 at 2.72, 2 at 2.87 and 1 at 3.20 Å). F has 3 Ba (1 at 2.62, 1 at 2.71 and 1 at 2.76 Å). The shortest Co–Co distance is 2.44 Å, Ba–Co 3.33 Å and Ba–Ba 3.84 Å.", "The other values and the later notes are of the crystal, and not of that form.", "No other structure of this formula was found to lie lower.", "Occupations of the d shells' natural orbitals, out of 1 for each spin, with U = 2.3 eV on Co: Co4, majority 1.00, 0.99 × 2, 0.54 × 2 and minority 0.99 × 2, 0.43, 0.42, 0.22; Co1, majority 1.00 × 2, 0.99, 0.56, 0.53 and minority 0.99, 0.98, 0.44, 0.41, 0.23; Co2, majority 1.00, 0.99 × 2, 0.59, 0.54 and minority 0.99 × 2, 0.44, 0.32, 0.26; Co3, majority 1.00 × 2, 0.99, 0.98, 0.62 and minority 0.99, 0.96, 0.30, 0.19, 0.13. Other sites are left out.", "The electrons with a U may settle in several states, and this is the lowest that a search found in this cell. The orbitals with a U have less symmetry than the starting structure, and the atoms were free to follow."]}, "run_times": {"relaxation_and_ground_state": ["The learned potential PET-OMat, first guess at the structure, which DFT may not use (29 atoms): 18 s on 4 vCPUs (AMD EPYC).", "r²SCAN+U single point, 19 runs (29 atoms): from 31 s (50 k-points, light settings) to 6.0 min (24 k-points, spin-polarised) on 4 vCPUs, summing to 39 min.", "r²SCAN+U single point, 215 runs (spin-polarised): from 13 s (29 atoms, 30 k-points, light settings) to 7.5 min (58 atoms, 60 k-points) on 16 vCPUs, summing to 3.9 h.", "r²SCAN+U search for the lowest filling of the orbitals, 8 runs (spin-polarised, light settings): from 3.2 min (58 atoms, 4 k-points) to 50 min (29 atoms, 9 k-points) on 4 vCPUs, summing to 3.5 h.", "r²SCAN+U single point, with its SCF unconverged (29 atoms, 24 k-points, spin-polarised): 8.6 min on 4 vCPUs (AMD EPYC).", "r²SCAN+U single point, 7 runs (spin-polarised): from 1.7 min (29 atoms, 24 k-points) to 26 min (58 atoms, 56 k-points) on 16 vCPUs (AMD EPYC), summing to 56 min.", "r²SCAN+U single point, 5 runs (29 atoms, 24 k-points, spin-polarised): 2.4 to 11 min each on 4 vCPUs, summing to 26 min.", "r²SCAN+U single point (58 atoms, 135 k-points, spin-polarised): 73 min on 32 vCPUs (Intel Xeon).", "r²SCAN+U relaxation, 38 runs: from 39 s (29 atoms, 50 k-points, spin-polarised, 2 steps) to 8.2 min (29 atoms, 80 k-points, spin-polarised, 12 steps) on 16 vCPUs, summing to 2.0 h.", "r²SCAN+U relaxation, with its SCF unconverged, 2 runs (58 atoms, 135 k-points, spin-polarised): 38 to 67 min each on 32 vCPUs (Intel Xeon).", "r²SCAN+U relaxation, with its SCF unconverged (58 atoms, 135 k-points, spin-polarised): 31 min on 16 vCPUs (AMD EPYC).", "r²SCAN+U relaxation, out of memory (58 atoms, 135 k-points, spin-polarised): 14 s on 32 vCPUs (Intel Xeon).", "r²SCAN+U relaxation (58 atoms, 135 k-points, spin-polarised, 11 steps): 4.6 h on 32 vCPUs (Intel Xeon).", "r²SCAN+U single point with band energies, 2 runs (58 atoms, 48 k-points, spin-polarised): 97 s (bands at 35 k-points) and 2.4 min (bands at 69 k-points) on 16 vCPUs (AMD EPYC).", "Together these used 379 vCPU-hours."]}}